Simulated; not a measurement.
{"formula": "Hf5GaSb3", "space_group": "P6_3/mcm", "property": "Bader charges", "method": {"name": "r²SCAN, with Bader's analysis of the density", "program": "our DFT code", "known_error": "In our tests on over 100 crystals, our DFT code's and VASP's mean charges of an element differed by 0.01 e in the median, and by about 0.3 e at most, in perchlorates, where our DFT code's match a calculation with all the electrons."}, "notes": ["Sites are numbered by element in the order of the structure's list, and are given only where an element's atoms differ by 0.05 e or more.", "A Bader charge is not an oxidation state: in a salt it's usually smaller, and in an alloy it also counts how the atoms share the space.", "Our own script averages the atoms' charges, and gives any maximum of the density on a bond between two like atoms of a non-metal or metalloid to those atoms.", "Electrons between the atoms, as in an electride, count as an atom's unless the density has a maximum there.", "The values leave out spin–orbit coupling."], "structure": {"cell": {"a": 8.583, "c": 5.76}, "sites": [["Hf", "4d", "1/3", "2/3", 0], ["Hf", "6g", 0.2682, 0, 0.25], ["Ga", "2b", 0, 0, 0], ["Sb", "6g", 0.6098, 0, 0.25]], "relaxed_in": "r²SCAN", "starting_structure": "a calculated one from the Materials Cloud three-dimensional crystals database, as copied in the data set Massive Atomic Diversity"}, "values": {"mean_charges_e": {"Hf": 1.16, "Ga": -1.23, "Sb": -1.52}, "charges_of_unlike_sites_e": {"Hf1": 0.94, "Hf2": 1.31}, "mean_basin_volumes_Å3": {"Hf": 16.1, "Ga": 19.9, "Sb": 27.8}}, "ground_state": {"method": "r²SCAN", "program": "our DFT code", "energy_above_hull_meV_per_atom": 0, "magnetic_order": "none"}, "notes_on_the_results": {"notes": ["The remaining notes are on the crystal's structure and ground state.", "Spin–orbit coupling takes the ground state's density of states at the Fermi level from 0.35 to 0.28 per eV per atom."]}, "run_times": {"this_property": ["Our DFT code, r²SCAN single point with Bader charges (18 atoms, 324 k-points): 28 s on 16 vCPUs (AMD EPYC)."]}}